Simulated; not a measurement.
{"formula": "NdIrIn2", "space_group": "Cmcm", "property": "Mössbauer parameters", "of": {"nucleus": "193Ir"}, "method": {"name": "r²SCAN", "program": "our DFT code", "known_error": "These runs use's own PAW data, which differ from the ground state's."}, "notes": ["Spin–orbit coupling is left out, which can move the gradients at and beside Ir and In. In our tests it moved some heavy elements' by next to nothing, and Bi's in Bi₂Se₃ by over half.", "The remaining notes are on the crystal's structure and ground state.", "Nd is calculated as trivalent, with its 4f electrons held in the core, so their moment and levels are left out. Its PAW file is pslibrary's, regenerated with an added f projector that was set by agreement with VASP.", "The ground state's values with spin–orbit coupling are our DFT code's without it, plus the changes that VASP finds in r²SCAN, since our DFT code can't add it with our PAW files that hold 4f electrons in the core."], "structure": {"cell": {"a": 4.402, "b": 10.41, "c": 7.951}, "sites": [["Nd", "4c", 0, 0.0694, 0.25], ["Ir", "4c", 0, 0.7817, 0.25], ["In", "8f", 0, 0.3539, 0.0517]], "relaxed_in": "r²SCAN", "starting_structure": "a calculated one from the Materials Project"}, "values": {"sites": {"Ir": {"isomer_shift_mm_per_s": 0.25, "quadrupole_splitting_mm_per_s": 2.27, "Vzz_1e21_V_per_m2": 13.9, "asymmetry": 0.61, "Vzz_axis": "along b (towards a neighbouring Nd)"}}}, "ground_state": {"method": "r²SCAN", "program": "our DFT code", "energy_above_hull_meV_per_atom": 0, "magnetic_order_without_4f_moments": "none"}, "notes_on_the_results": {"notes": ["The parameters are for atoms at rest. Velocities are for the γ ray of 73 keV. The splitting has the sign of eQVzz, for the ground level's tabulated quadrupole moment Q of +751 mb (Stone, IAEA, INDC(NDS)-0833, 2021).", "By Löwdin's projections in our DFT code, Ir's d orbitals hold 8.21 electrons, and dxy + dx²−y² − (dxz + dyz)/2 − dz² is −0.03, with z along the axis of Vzz. These counts move charge from anions to cations, so they compare only between sites with like neighbours, and to about 0.03 electron. A positive imbalance makes Vzz more positive, but uneven p orbitals, which aren't counted, often outweigh it.", "The isomer shift is against Ir metal, from the density at the nucleus by a straight line that is fitted to the measured shifts of 7 sites. So few sites make the known error itself unsure, and five of them are complex ions, which we calculated in salts of our own choice. Any hyperfine field from the 4f moments of Nd is left out."]}, "run_times": {"this_property": ["Our DFT code, r²SCAN single point with electric field gradients (8 atoms, 2,240 k-points): 2.6 min on 4 vCPUs (Intel Xeon).", "Our DFT code, r²SCAN single point with electric field gradients on a coarser k-mesh as a check (8 atoms, 1,024 k-points): 65 s on 4 vCPUs (Intel Xeon).", "Our DFT code, r²SCAN single point (8 atoms, 540 k-points): 28 s on 4 vCPUs (AMD EPYC).", "Together these used 17 vCPU-minutes."]}}